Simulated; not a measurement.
{"formula": "Ag3Al", "space_group": "I4/mmm", "property": "plasma frequency and Fermi velocity", "method": {"name": "r²SCAN", "program": "The DFT code and BoltzTraP2 26.3.1", "known_error": "In our tests on 28 metals, its plasma frequencies missed the measured ones by 13% in the median and were mostly too high, most of all in the magnets Fe and FeSn, at 1.7 and 2.6 times the measured."}, "notes": ["BoltzTraP2 interpolated the bands from 278 irreducible k-points. The sums over the Fermi surface are at 300 K, without spin–orbit coupling. The plasma frequency is Drude's, unscreened. All electrons are taken to have one mean free path λ, which isn't calculated. Correlations that make electrons heavier are left out."], "values": {"plasma_frequency_eV": 8.65, "rms_fermi_velocity_1e5_m_per_s": 12.7, "resistivity_times_mean_free_path_1e-16_ohm_m2": 8.68, "lowest_plasma_frequency_eV": 8.42, "highest_plasma_frequency_eV": 8.77, "resistivity_times_mean_free_path_along_best_axis_1e-16_ohm_m2": 8.64, "resistivity_times_mean_free_path_along_worst_axis_1e-16_ohm_m2": 8.78}, "structure": {"cell": {"a": 4.033, "c": 8.182}, "sites": [["Ag", "2a", 0, 0, 0], ["Ag", "4d", 0, 0.5, 0.25], ["Al", "2b", 0, 0, 0.5]], "relaxed_in": "r²SCAN", "starting_structure": "a calculated one from the Alexandria database"}, "ground_state": {"method": "r²SCAN", "program": "dft", "energy_above_hull_meV_per_atom": 36, "magnetic_order": "none"}, "notes_on_the_results": {"notes": ["The plasma frequency is 8.77 eV in the ab plane and 8.42 along c, with a root mean square of 8.65. On their own k-mesh, these sums have 0.30 states per eV and atom at the Fermi level.", "The resistivity times λ is 8.64 × 10⁻¹⁶ Ω m² in the ab plane and 8.78 along c, with a harmonic mean of 8.68.", "The remaining notes are on the crystal's structure and ground state.", "The crystal lies 36 meV per atom above another structure of this formula, one from the Materials Project in space group R3."]}, "run_times": {"this_property": ["r²SCAN single point with band energies, 3 runs (4 atoms, 800 k-points): from 16 s (bands at 105 k-points) to 21 s (bands at 320 k-points) on 4 vCPUs (Intel Xeon), summing to 58 s.", "BoltzTraP2, band interpolation and Boltzmann transport, 2 runs (4 atoms, 3 bands): 11 s (278 irreducible k-points) and 12 s (105 irreducible k-points) on 4 vCPUs (AMD EPYC).", "Together these used 5.4 vCPU-minutes."]}}